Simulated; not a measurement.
{"formula": "TlGaSiO4", "space_group": "P6_3", "property": "relaxed structure and formation energy", "method": {"name": "r²SCAN", "program": "our DFT code", "known_error": "On oxides and halides in our tests, it missed measured formation enthalpies by 0.07 eV per atom and volumes by 1% on average. Its competing phases and elements may have used any of our builds. Put on one zero, their energies agreed within 0.13 meV per atom in nine of ten, but about one magnetic run in fifty ended in another state."}, "notes": ["A learned potential took the relaxation's first steps, and DFT finished it. No distortion of lower symmetry was looked for, except any that an order of spins or orbitals brings, so the crystal may be unstable against one.", "The values with spin–orbit coupling rest on a further run, with no atom moved. All the others leave it out. In our tests on six compounds, our DFT code and VASP differed by 0.01 eV per atom on average in the coupling's effect on the formation energy.", "The hull is built from a list of measured and predicted phases of these elements, in the same method. Most of those were relaxed by a learned potential and then loosely by DFT, which in a few left the potential's cell as it was.", "Without spin–orbit coupling, which lowers free atoms of Tl, Pb, Bi and Po, the cohesive energy is too high.", "A label such as O1 counts that element's sites, in the structure's order.", "The gap in r²SCAN is typically 20 to 30% too narrow, by our tests.", "With spin–orbit coupling a gap in r²SCAN is usually too narrow, so it needn't be nearer the real one than the gap without."], "structure": {"cell": {"a": 5.263, "c": 8.996}, "sites": [["Tl", "2a", 0, 0, 0], ["Ga", "2b", "1/3", "2/3", 0.2006], ["Si", "2b", "1/3", "2/3", 0.8176], ["O", "2b", "1/3", "2/3", 0.9978], ["O", "6c", 0.0237, 0.6302, 0.7601]], "relaxed_in": "r²SCAN", "before_relaxation": {"source": "a calculated one, made by putting other elements into a structure from the Materials Project or the Crystallography Open Database and relaxing it with the learned potential PET-OMat", "space_group": "P6_3", "cell": {"a": 5.342, "c": 9.09}, "sites": [["Tl", "2a", 0, 0, 0], ["Ga", "2b", "1/3", "2/3", 0.1969], ["Si", "2b", "1/3", "2/3", 0.8136], ["O", "2b", "1/3", "2/3", 0.9935], ["O", "6c", 0.0244, 0.6282, 0.7556]]}}, "values": {"formation_energy_eV_per_atom": -2.236, "energy_above_hull_meV_per_atom": 0, "cohesive_energy_eV_per_atom": 5.23, "band_gap_eV": 4.56, "gap_is_direct": false, "least_direct_gap_eV": 4.59, "density_g_per_cm3": 5.64, "volume_Å3_per_atom": 15.41, "magnetic_order": "none", "formation_energy_with_spin_orbit_eV_per_atom": -2.209, "band_gap_with_spin_orbit_eV": 4.35, "least_direct_gap_with_spin_orbit_eV": 4.39, "dimensions_of_bonding": 3, "is_polar": true, "nearest_neighbours_Å": {"Si–O": 1.62, "Ga–O": 1.82, "Tl–O": 2.95}, "neighbours": {"Tl": "9 O (3 at 2.95, 3 at 3.04 and 3 at 3.09 Å)", "Ga": "4 O at 1.82 Å [GaO₄ tetrahedron]", "Si": "4 O (1 at 1.62 and 3 at 1.63 Å) [SiO₄ tetrahedron]", "O1": "1 Si at 1.62 Å, 1 Ga at 1.82 Å (Si–O–Ga 180°) and 3 Tl at 3.04 Å", "O2": "1 Si at 1.63 Å, 1 Ga at 1.82 Å (Si–O–Ga 137°) and 2 Tl at 2.95 and 3.09 Å"}, "shortest_distances_of_other_pairs_Å": {"Ga–Si": 3.22, "Tl–Si": 3.45, "Tl–Ga": 3.53}, "lowest_mixture_of_other_formulas": [{"formula": "TlGaSi3O8", "space_group": "P-1", "share_of_atoms": 0.464, "formation_energy_eV_per_atom": -2.618, "structure_is_by_analogy": true}, {"formula": "Ga2O3", "space_group": "C2/m", "share_of_atoms": 0.268, "formation_energy_eV_per_atom": -2.087, "structure_is_from": "the Materials Project"}, {"formula": "Tl6Si2O7", "space_group": "P-3", "share_of_atoms": 0.268, "formation_energy_eV_per_atom": -1.714, "structure_is_from": "the Materials Project"}], "energy_above_that_mixture_meV_per_atom": -2}, "notes_on_the_results": {"notes": ["Through its 9 O, Tl shares faces with 2 Tl, edges with 3 Ga and 3 Si, and corners with 6 Tl, 3 Ga and 3 Si. Through its 4 O, Ga shares edges with 3 Tl, and corners with 3 Tl and 4 Si. Through its 4 O, Si shares edges with 3 Tl, and corners with 3 Tl and 4 Ga.", "The formation energy is relative to hcp Tl, α-Ga, diamond Si and O₂ molecules.", "Another structure of this formula, one built by analogy with a form of KGaSiO₄, in space group P31c, lies 1 meV per atom below the crystal, which counts as a tie, and has nearly the same volume.", "No moments survive from a start with parallel spins.", "The band gap is indirect, from a point near k = (0.35, 0.31, 0.36) to M. The least direct gap lies at M. Here k is in the reciprocal axes of the conventional cell."]}, "run_times": {"relaxation_and_ground_state": ["The learned potential PET-MAD, first guess at the structure, which DFT may not use (14 atoms): 17 s on 4 vCPUs (AMD EPYC).", "Our DFT code, r²SCAN single point, 2 runs (14 atoms): 10 s (75 k-points, spin-polarised) and 12 s (48 k-points) on 4 vCPUs (Intel Xeon).", "Our DFT code, r²SCAN relaxation (14 atoms, 75 k-points, 7 steps): 25 s on 4 vCPUs (Intel Xeon).", "Our DFT code, r²SCAN relaxation (14 atoms, 245 k-points, 2 steps): 7 s on 16 vCPUs (Intel Xeon).", "Our DFT code, r²SCAN single point with band energies, 3 runs (14 atoms, 75 k-points): from 20 s (bands at 21 k-points) to 33 s (bands at 62 k-points) on 4 vCPUs (Intel Xeon), summing to 76 s.", "Our DFT code, r²SCAN+SOC single point with band energies, 2 runs (14 atoms, 48 k-points): 9 s (bands at 10 k-points) and 12 s (with a search for the band edges over many further k-points) on 16 vCPUs (Intel Xeon).", "Together these used 17 vCPU-minutes."]}}